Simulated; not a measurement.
{"formula": "PtN2", "space_group": "Pa-3", "property": "Seebeck coefficient against doping and temperature", "of": {"carriers": "electrons"}, "method": {"name": "Boltzmann equation at a constant relaxation time, on HSE06's bands with spin–orbit coupling, as our own script fitted them to its levels and r²SCAN's", "program": "The DFT code and BoltzTraP2 26.3.1"}, "notes": ["BoltzTraP2 interpolated the bands from 427 k-points that symmetry leaves distinct, and misses further points near the edges by about 3 meV.", "Each mass is that of one parabolic band with as many electrons and the same conductivity or Seebeck coefficient.", "While one sign of carrier conducts, the coefficient depends on how the relaxation time changes with energy, and not on its length. The second set of values has scattering in proportion to the density of states, which in doped crystals missed measurements by more, nearly always falling short, and sometimes had the wrong sign.", "Doping only moves the Fermi level in the static crystal's bands, which is crude at 10²¹ per cm³. Phonon drag and polarons are left out, and whether the crystal can be so doped or so heated isn't calculated.", "The remaining notes are on the crystal's structure and ground state.", "The gap in r²SCAN is typically 20 to 30% too narrow, by our tests."], "caution": "Some of these results are doubtful; see the notes after them.", "structure": {"cell": {"a": 4.82}, "sites": [["Pt", "4a", 0, 0, 0], ["N", "8c", 0.4151, 0.4151, 0.4151]], "relaxed_in": "r²SCAN", "starting_structure": "a calculated one from the Open Quantum Materials Database"}, "values": {"net_doping_per_cm3": [1e+18, 1e+19, 1e+20, 1e+21], "seebeck_coefficient_microvolt_per_K": {"300 K": [-598, -403, -230, -146], "600 K": [-791, -593, -400, -231], "900 K": [-861, -663, -466, -275]}, "seebeck_coefficient_with_scattering_by_density_of_states_microvolt_per_K": {"300 K": [-483, -288, -118, -14], "600 K": [-633, -436, -245, -100], "900 K": [-736, -538, -343, -175]}, "conductivity_over_relaxation_time_1e18_per_ohm_m_s": {"300 K": [0.044, 0.43, 4.1, 34], "600 K": [0.034, 0.34, 3.3, 31], "900 K": [0.03, 0.3, 3.0, 29]}, "fermi_level_above_the_conduction_band_bottom_eV": {"300 K": [-0.1, -0.04, 0.03, 0.12], "600 K": [-0.3, -0.18, -0.06, 0.08], "900 K": [-0.53, -0.35, -0.17, 0.02]}, "conductivity_mass_in_electron_masses": {"300 K": [0.65, 0.65, 0.68, 0.82], "600 K": [0.83, 0.83, 0.84, 0.9], "900 K": [0.95, 0.95, 0.95, 0.98]}, "seebeck_mass_in_electron_masses": {"300 K": [2.2, 2.3, 2.7, 5.9], "600 K": [5.0, 5.0, 5.2, 6.3], "900 K": [5.7, 5.8, 5.8, 6.0]}, "highest_power_factor_over_relaxation_time_1e10_W_per_m_K2_s": {"300 K": 73, "600 K": 170, "900 K": 220}, "doping_at_that_power_factor_per_cm3": {"300 K": 1e+21, "600 K": 1e+21, "900 K": 1e+21}, "seebeck_coefficient_at_that_power_factor_microvolt_per_K": {"300 K": -146, "600 K": -231, "900 K": -275}, "gap_of_these_bands_eV": 2.44}, "ground_state": {"method": "r²SCAN", "program": "dft", "energy_above_hull_meV_per_atom": 359, "magnetic_order": "none"}, "notes_on_the_results": {"notes": ["The bands are r²SCAN's, corrected by a fit to HSE06's own levels at 39 k-points. Near the edges the fit misses a point that is left out of it by about 5 meV, on average.", "The bands have a gap of 2.44 eV, against a gap of 1.64 eV in r²SCAN with spin–orbit coupling.", "Within 0.3 eV of their bottom, the conduction bands have minima at R (one valley, shared by 3 bands) and at R (one valley, 0.29 eV higher). Valleys with a barrier of under 15 meV between them count as one.", "The highest power factor is sought among the dopings of 10¹⁷ to 10²¹ per cm³ that give the coefficient the carriers' own sign, and leave the Fermi level within 0.5 eV of the gap. At 300, 600 and 900 K it is still rising at one of those limits.", "The remaining notes are on the crystal's structure and ground state.", "Learned potentials relaxed some other structures of this formula and put them higher, and DFT didn't calculate them, so one may still be lower."], "on_the_method": {"known_error": "In our only tests with gaps over 1 eV in r²SCAN, on three oxides and TiCoSb, whose gaps reach 2.2 eV, it fell short of all 14 measured coefficients, typically by a third."}}, "run_times": {"this_property": ["r²SCAN+SOC single point with band energies, 7 runs (12 atoms, 5×5×5 k-mesh): from 8 s (bands at 35 k-points) to 18 s (bands at 89 k-points) on 16 vCPUs (AMD EPYC), summing to 93 s.", "r²SCAN+SOC single point with band energies, 3 runs (12 atoms, 5×5×5 k-mesh): from 8 s (bands at 6 k-points) to 11 s (bands at 5 k-points) on 4 vCPUs (AMD EPYC), summing to 29 s.", "Gaussian-process model of a hybrid's correction to the bands, 3 runs: 1 to 2 s each on 4 vCPUs (AMD EPYC), summing to 5 s.", "HSE06+SOC single point with band energies, 2 runs (12 atoms, 32 k-points, light settings): 54 s (bands at 15 k-points) and 65 s (bands at 18 k-points) on 16 vCPUs (AMD EPYC).", "BoltzTraP2, band interpolation and Boltzmann transport (12 atoms, 13 bands, 427 irreducible k-points): 6 s on 4 vCPUs (AMD EPYC).", "BoltzTraP2, band interpolation and search for valleys (12 atoms, 13 bands, 427 irreducible k-points): 3 s on 4 vCPUs (AMD EPYC).", "Together these used 59 vCPU-minutes."]}}